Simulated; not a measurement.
{"formula": "In5Ge", "space_group": "Cmmm", "property": "optical response and colour of a metal", "method": {"name": "r²SCAN", "program": "dft", "known_error": "In our tests on 21 metals, its reflectance near 633 nm missed the measured one by 4 percentage points in the median, but by 19 to 28 in copper, TiN and AuAl₂, and in an earlier test by 38 in VN."}, "notes": ["The spectrum is that of independent particles, without local fields or spin–orbit coupling. The free electrons' damping isn't calculated, but taken as 0.1 eV. The transitions between bands are smeared by 0.1 eV, and their lifetimes, which would smooth peaks and dips, are left out.", "A reflectance is a flat surface's at normal incidence, and the colour is that of its mirror reflection in daylight. They and ε are means over polarisations. The film is free-standing and has that mean ε, and the sunlight is AM1.5G. The sphere is far smaller than the wavelength, and a value for a range is a mean over photon energy.", "The lowest plasmon is taken as the first energy at which ε₁ rises through zero with an ε₂ under 2, or under 5 if that zero is sharp. The strongest peak of energy loss can lie far higher. Over 8 eV ε₁ often grazes zero, so the plasmon can be many eV wide, and another zero could have counted. Its energy hasn't been tested against measurement."], "structure": {"cell": {"a": 4.587, "b": 16.835, "c": 3.958}, "sites": [["In", "2a", 0, 0, 0], ["In", "4i", 0, 0.3622, 0], ["In", "4j", 0, 0.1846, 0.5], ["Ge", "2c", 0.5, 0, 0.5]], "relaxed_in": "r²SCAN", "starting_structure": "a calculated one from the Alexandria database"}, "values": {"unscreened_plasma_energy_of_free_electrons_eV": 8.08, "least_unscreened_plasma_energy_over_polarisations_eV": 6.05, "polarisation_of_plasmon_and_onset": "along c", "lowest_plasmon_eV": 11.81, "interband_onset_eV": null, "reflectance_percent": {"450 nm": 87, "550 nm": 87, "633 nm": 87, "650 nm": 87}, "permittivity_at_633_nm": {"ε1": -40, "ε2": 21}, "interband_ε2": {"0.5 eV": 151, "0.75 eV": 103, "1 eV": 74, "1.25 eV": 50, "1.5 eV": 42, "2 eV": 19, "3 eV": 6.4, "5 eV": 1.4}, "plasmonic_quality_−ε1/ε2_at_633_nm": 1.9, "colour_CIELAB": {"L*": 95, "a*": 0, "b*": 0, "C*": 0}, "sunlight_absorbed_by_an_opaque_piece_percent": 13, "daylight_through_a_10_nm_film_percent": 13, "width_of_hyperbolic_range_eV": 0.0, "absorption_of_a_small_sphere_in_water_um2_per_um3": {"400 to 700 nm": 4.7, "700 to 1350 nm": 1.2}, "mean_interband_ε2_from_800_to_2500_nm": 79}, "ground_state": {"method": "r²SCAN", "program": "dft", "energy_above_hull_meV_per_atom": 118, "magnetic_order": "none"}, "notes_on_the_results": {"notes": ["The free electrons' plasma energy is 8.08 eV (8.6 along a, 6.1 along b and 9.2 along c). The plasmon is given for light polarised along c, where the crystal conducts best. With the transitions between bands, the lowest plasmon lies at 11.81 eV, where that polarisation's ε₁ rises through zero and ε₂, with the free electrons' part, is 0.14.", "For light polarised along c, the ε₂ of the transitions between bands is already over 1 at 0.3 eV, the lowest energy that is looked at, so no onset is given. A clear window, in which it stays under 1 just above the plasmon, is looked for only where the plasmon lies under 5 eV.", "At 633 nm, depending on the polarisation, it reflects 88% along a, 84% along b and 89% along c, a contrast of 6 points by the unrounded values.", "The absorption of a small sphere of it in water has no strong, clear peak between 0.5 and 5 eV, but rises to 81 μm² per μm³ by 5 eV. The sphere's plasmon needs ε₁ near −3.5 and a small ε₂."]}, "run_times": {"this_property": ["r²SCAN single point with independent-particle optics (6 atoms, 432 k-points, 43 empty bands): 33 min on 4 vCPUs (AMD EPYC)."]}}